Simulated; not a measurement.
{"series": "Guests making the same hops into vacancies of amorphous Ti₄₇N₃₃O₂₀, in which only the guest changes", "guest": "Li", "host": "amorphous Ti₄₇N₃₃O₂₀", "what": "One Li atom on a site of Ti, hopping into a vacancy of that site's element beside it. A real glass needn't diffuse by vacancies, which can close up, above all when it's warm.", "method": "Plane-wave PAW DFT in our DFT code, in neutral cells at the host's own lattice, with a Gaussian smearing of 0.1 eV and no vibrational terms. r²SCAN relaxed the atoms to about 0.025 eV/Å, and ran climbing-image elastic bands to 0.06, at the one k-point (¼, ¼, ¼) and without the program's default test that a top has only one unstable direction. Its energies are single points with a search for lower electronic states, on a shifted 2×2×2 mesh, with a smooth cutoff centred on 540 eV, and are extrapolated to no smearing. PBEsol and RPBE have the same structures, scaled to the host's volume in that functional, with no relaxation or search of their own, so a very low barrier can come out negative. They start from r²SCAN's state, or for a foreign guest from V to Ni afresh, with a moment on it.", "search": "The learned potential PET-MAD-S 1.6 tried 24 random vacancies, each with up to three of its nearest like atoms. 20 stayed open at both ends of a hop with a barrier, and each took its easiest such hop. r²SCAN ran 12 of them for the host's own atom, and these are among those that it confirmed. So they aren't a fair sample of all its sites, and probably favour that atom over a guest. A guest starts from that atom's band. The potential also relaxed three bowed paths for it, and r²SCAN ran the lowest that went another way, if that was about as low. Other neighbours' hops, and the vacancy's way back round the guest, weren't tried.", "definitions": "The substitution energy is that of exchanging a host atom for the guest, with both elements as reservoirs. It and the binding count from any lower state to which the host relaxed once its atom was put back (host_settled_by_eV). A vacancy's formation energy is against its own element too. The binding is positive where the guest makes the vacancy cheaper to form. The barrier is the path's top over its start. The activation over the host's own atom is the guest's barrier, less that atom's on the same hop and less the binding. An element's reference is its crystal, relaxed in each functional: body-centred cubic Li; hexagonal close-packed Ti. A rate is (kT/h) exp(−barrier/kT), with that prefactor assumed, for a guest that is already at the start. It ignores the hop back, and so is no rate of diffusion. Neighbours lie within 0.45 Å of the sum of the two covalent radii. Charges and volumes are Bader's, and are null where the program warned of unstable basins at or beside the guest, and for Be, whose charges proved erratic. Moments are Hirshfeld's, and in a host that is otherwise no magnet a small one on the cell alone may be an artefact. atoms_near lists those within 3.6 Å of the guest, by their x, y and z from it in Å. band is at the one k-point, and gives each image's distance of the guest from its start in Å, and its energy in eV. Of the other bands, an unfinished one was usually stopped as too high, so its top is no saddle, and one to no well ends under 0.05 eV below its top. band's_warnings are the program's own codes. estimated_change_at_a_relaxed_volume_eV comes from the pressures and the bulk modulus, and isn't included in any value.", "lab_check": "This sort of host hasn't been checked. In metallic glasses, changes between guests in the main method's mean activation over the host's own atom missed those in measured activation energies of diffusion by 105% of their size.", "known_errors": "Sites differ, and one guest's barriers in one host scatter by a median 60% of their mean. A missed path leaves a barrier too high. Twice as many bowed paths from another seed moved 48 barriers by a mean of 0.000 eV (0.0% of their mean size). Going from the one k-point to the mesh moved 1309 barriers of voids and vacancies by a mean of 0.05 eV (5% of their mean size), and a 3×3×3 mesh then moved 16 voids' barriers by a mean of 0.02 eV (1% of their mean size). VASP's r²SCAN, on the same structures, differed from 23 barriers by a mean of 0.005 eV (0.5% of their mean size). The test of a top's order left 13 voids' barriers unchanged, 12 of them in metallic glasses. Three more, in trial cells of nitrides, gave no comparison, as the repeat found a lower start. No larger cell was tried.", "the_host": {"cells": "3 periodic cells with no surface, chosen from four or five for a low energy and no strong Bragg peak, though so small a cell can be partly ordered or demixed. Learned potentials quenched them from the melt (NEP89, under 1 GPa, at about 400 K/ps; PET-MAD-S 1.6 at about 700 K/ps), with springs to keep hot anions from pairing. The learned PET-MAD-S 1.6 annealed each briefly and kept whichever of 400 or more local disturbances, swaps of unlike atoms among them, lowered it, and r²SCAN relaxed it to about zero stress. Such a glass can still settle further, and a deposited film can be more porous, less pure or crystalline.", "atoms_in_a_cell": {"N": 40, "O": 24, "Ti": 56}, "in_r²SCAN_without_spin": {"density_g_cm3": 4.66, "one_cell's_rough_bulk_modulus_GPa": 180, "states_at_the_Fermi_level_per_eV_and_atom": 0.39, "mean_Bader_charges_e": {"N": -1.72, "O": -1.32, "Ti": 1.79}}}, "over_the_hops": {"on_Ti_sites": {"substitution_energy_eV": {"count": 4, "mean": {"r²SCAN": 1.08, "PBEsol": 1.39, "RPBE": 0.88}, "r²SCAN's_range": [0.63, 1.23], "r²SCAN's_standard_error": 0.15, "methods'_agreement_beyond_0.05_eV": {"on_each_member's_sign": {"agree": 4, "disagree": 0}, "on_each_pair's_order": {"agree": 3, "disagree": 0, "too_close_to_tell": 3}}}, "binding_to_the_vacancy_eV": {"count": 3, "mean": {"r²SCAN": -0.37, "PBEsol": -0.35, "RPBE": -0.32}, "r²SCAN's_range": [-0.61, -0.07], "r²SCAN's_standard_error": 0.16, "methods'_agreement_beyond_0.05_eV": {"on_each_member's_sign": {"agree": 2, "disagree": 0, "too_close_to_tell": 1}, "on_each_pair's_order": {"agree": 3, "disagree": 0}}}, "barrier_eV": {"count": 3, "mean": {"r²SCAN": 0.09, "PBEsol": 0.12, "RPBE": 0.11}, "r²SCAN's_range": [0.05, 0.17], "r²SCAN's_standard_error": 0.04, "methods'_agreement_beyond_0.05_eV": {"on_each_member's_sign": {"agree": 3, "disagree": 0}, "on_each_pair's_order": {"agree": 1, "disagree": 0, "too_close_to_tell": 2}}}, "activation_over_the_host's_own_atom_eV": {"count": 3, "mean": {"r²SCAN": -0.38, "PBEsol": -0.47, "RPBE": -0.45}, "r²SCAN's_range": [-0.7, -0.05], "r²SCAN's_standard_error": 0.19, "methods'_agreement_beyond_0.05_eV": {"on_each_member's_sign": {"agree": 3, "disagree": 0}, "on_each_pair's_order": {"agree": 3, "disagree": 0}}}}}, "hops": [{"hop": 1, "cell": 1, "between_sites_of": "Ti", "no_barrier": "The guest hardly rests at its start, as its path rises by under 0.05 eV, on the band or in the single points.", "no_binding": "The pair falls from its start with hardly any barrier, so that is no resting place.", "substitution_energy_eV": {"r²SCAN": 1.23, "PBEsol": 1.43, "RPBE": 0.98}, "barrier_of_the_host's_own_atom_eV": {"r²SCAN": 1.15, "PBEsol": 1.36, "RPBE": 1.15}, "vacancy's_formation_energy_with_no_guest_eV": {"r²SCAN": 2.46, "PBEsol": 2.42, "RPBE": 1.74}, "in_r²SCAN": {"with_no_vacancy": {"distance_from_the_site_Å": 0.2, "neighbours": {"N": {"count": 3, "shortest_Å": 2.1, "mean_Å": 2.2}, "O": {"count": 2, "shortest_Å": 2.0, "mean_Å": 2.16}, "Ti": {"count": 8, "shortest_Å": 2.88, "mean_Å": 3.04}}, "charge_e": 0.9, "volume_Å³": 3.2, "moment_μB": 0.0, "cell's_moment_μB": 1.2}, "at_the_start": {"neighbours": {"N": {"count": 3, "shortest_Å": 2.23, "mean_Å": 2.31}, "O": {"count": 2, "shortest_Å": 1.97, "mean_Å": 2.04}, "Ti": {"count": 6, "shortest_Å": 2.74, "mean_Å": 3.02}}, "charge_e": 0.9, "volume_Å³": 3.2, "moment_μB": 0.0, "cell's_moment_μB": 0.8, "atoms_near": "O 1.31 -1.31 0.64; O -0.06 1.99 -0.69; N 0.50 -0.51 -2.12; N -2.05 0.07 1.01; N -0.79 -2.19 -0.61; Ti -0.77 1.21 -2.34; Ti 1.21 -2.19 -1.30; O 2.37 1.60 0.39; N 0.76 1.38 2.48; Ti 0.10 -2.72 1.22; Ti 0.96 2.74 0.84; Ti -2.56 -1.96 0.12; Ti -1.76 -1.13 2.58; Ti -1.32 1.65 2.58; Ti -1.27 -1.70 -2.61; O -0.01 -1.90 3.00"}}}, {"hop": 2, "cell": 1, "between_sites_of": "Ti", "barrier_eV": {"r²SCAN": 0.05, "PBEsol": 0.07, "RPBE": 0.07}, "end_over_start_eV": {"r²SCAN": -0.68, "PBEsol": -0.63, "RPBE": -0.59}, "substitution_energy_eV": {"r²SCAN": 0.63, "PBEsol": 0.96, "RPBE": 0.51}, "binding_to_the_vacancy_eV": {"r²SCAN": -0.61, "PBEsol": -0.59, "RPBE": -0.53}, "activation_over_the_host's_own_atom_eV": {"r²SCAN": -0.05, "PBEsol": -0.14, "RPBE": -0.16}, "barrier_of_the_host's_own_atom_eV": {"r²SCAN": 0.71, "PBEsol": 0.8, "RPBE": 0.75}, "vacancy's_formation_energy_with_no_guest_eV": {"r²SCAN": 2.74, "PBEsol": 3.13, "RPBE": 2.19}, "log10_of_the_hop's_rate_per_s": {"100 °C": {"r²SCAN": 12.2, "PBEsol": 11.9, "RPBE": 12.0, "spread": 0.3}, "400 °C": {"r²SCAN": 12.8, "PBEsol": 12.6, "RPBE": 12.7, "spread": 0.2}}, "in_r²SCAN": {"with_no_vacancy": {"distance_from_the_site_Å": 0.1, "neighbours": {"N": {"count": 5, "shortest_Å": 2.11, "mean_Å": 2.23}, "Ti": {"count": 10, "shortest_Å": 2.47, "mean_Å": 2.95}}, "charge_e": 0.88, "volume_Å³": 3.0, "moment_μB": 0.0, "cell's_moment_μB": 1.0}, "at_the_start": {"neighbours": {"N": {"count": 4, "shortest_Å": 1.99, "mean_Å": 2.13}, "Ti": {"count": 7, "shortest_Å": 2.65, "mean_Å": 2.92}}, "charge_e": 0.88, "volume_Å³": 3.1, "moment_μB": 0.0, "cell's_moment_μB": 0.9, "atoms_near": "N -0.05 -1.92 -0.53; N 1.86 0.20 -0.82; N -1.83 0.19 -1.11; N -0.14 2.28 0.50; Ti -2.07 -1.59 -0.49; N -1.61 0.05 2.13; Ti -1.44 2.03 -1.00; Ti 1.48 2.07 -0.95; Ti 1.97 -1.90 -0.66; N 1.92 0.26 2.10; Ti 0.18 0.03 3.00; N 0.24 -2.02 2.53; Ti 3.23 0.25 0.52; Ti -1.57 2.04 2.09; O -0.14 2.40 -2.30; Ti -0.08 -3.34 0.89; Ti 1.44 2.64 1.95"}, "at_the_top": {"neighbours": {"N": {"count": 3, "shortest_Å": 1.87, "mean_Å": 1.92}, "Ti": {"count": 4, "shortest_Å": 2.58, "mean_Å": 2.64}}, "charge_e": 0.87, "volume_Å³": 3.0, "moment_μB": 0.0, "cell's_moment_μB": 0.6, "atoms_near": "N -0.06 -1.87 0.02; N 1.88 0.28 -0.29; N -1.86 0.26 -0.59; Ti -2.09 -1.52 0.07; N -0.15 2.37 1.06; Ti -1.46 2.12 -0.42; Ti 1.49 2.17 -0.38; Ti 1.98 -1.84 -0.10; O -0.15 2.46 -1.73; N -1.66 0.14 2.73; N 0.31 -1.48 -2.86; N 1.92 0.33 2.66; Ti -0.16 -2.91 -1.65; Ti 3.23 0.32 1.08; Ti 0.17 0.11 3.52; Ti -0.09 -3.26 1.45"}, "moving_most_across_the_top": "the guest", "at_the_end": {"neighbours": {"N": {"count": 4, "shortest_Å": 2.01, "mean_Å": 2.13}, "O": {"count": 1, "shortest_Å": 2.05, "mean_Å": 2.05}, "Ti": {"count": 6, "shortest_Å": 2.76, "mean_Å": 2.87}}, "charge_e": 0.89, "volume_Å³": 3.0, "moment_μB": 0.0, "cell's_moment_μB": 0.6}, "jump_Å": 1.95, "neighbours_left_behind": 4, "other_atoms_that_moved_over_1_Å": [], "band": [[0.0, 0.0], [0.4, 0.04], [0.6, 0.06], [0.9, 0.0], [1.2, -0.18], [1.5, -0.48], [1.8, -0.64], [1.9, -0.69], [1.9, -0.72]], "moved_with_spin": false, "rise_in_the_cell's_pressure_from_start_to_top_GPa": 0.06, "estimated_change_at_a_relaxed_volume_eV": {"barrier": 0.0}}}, {"hop": 3, "cell": 2, "between_sites_of": "Ti", "barrier_eV": {"r²SCAN": 0.05, "PBEsol": 0.13, "RPBE": 0.06}, "end_over_start_eV": {"r²SCAN": -0.2, "PBEsol": -0.02, "RPBE": -0.15}, "substitution_energy_eV": {"r²SCAN": 1.23, "PBEsol": 1.56, "RPBE": 1.02}, "binding_to_the_vacancy_eV": {"r²SCAN": -0.43, "PBEsol": -0.35, "RPBE": -0.41}, "activation_over_the_host's_own_atom_eV": {"r²SCAN": -0.4, "PBEsol": -0.44, "RPBE": -0.37}, "barrier_of_the_host's_own_atom_eV": {"r²SCAN": 0.88, "PBEsol": 0.92, "RPBE": 0.84}, "vacancy's_formation_energy_with_no_guest_eV": {"r²SCAN": 2.26, "PBEsol": 2.71, "RPBE": 1.71}, "log10_of_the_hop's_rate_per_s": {"100 °C": {"r²SCAN": 12.2, "PBEsol": 11.2, "RPBE": 12.1, "spread": 1.0}, "400 °C": {"r²SCAN": 12.8, "PBEsol": 12.2, "RPBE": 12.7, "spread": 0.6}}, "in_r²SCAN": {"with_no_vacancy": {"distance_from_the_site_Å": 0.1, "neighbours": {"N": {"count": 3, "shortest_Å": 2.0, "mean_Å": 2.06}, "O": {"count": 1, "shortest_Å": 1.91, "mean_Å": 1.91}, "Ti": {"count": 9, "shortest_Å": 2.61, "mean_Å": 2.93}}, "charge_e": 0.87, "volume_Å³": 2.8, "moment_μB": 0.0}, "at_the_start": {"neighbours": {"N": {"count": 4, "shortest_Å": 2.01, "mean_Å": 2.14}, "O": {"count": 1, "shortest_Å": 2.16, "mean_Å": 2.16}, "Ti": {"count": 7, "shortest_Å": 2.69, "mean_Å": 2.95}}, "charge_e": 0.88, "volume_Å³": 3.0, "moment_μB": 0.0, "cell's_moment_μB": 0.4, "atoms_near": "N -0.24 -0.68 1.87; N 0.93 1.25 -1.27; O -0.89 -1.82 -0.74; N 2.06 -0.74 0.01; N -2.24 0.70 0.31; Ti 1.43 -1.71 1.50; Ti -1.71 0.53 2.11; Ti 1.89 -0.54 -1.95; Ti -2.63 -0.99 -0.61; N -1.80 0.12 -2.38; Ti -0.35 1.39 -2.69; Ti -0.65 -1.47 -2.82; Ti 0.12 3.23 -0.52; Ti -1.15 -2.76 1.70; Ti -2.76 1.65 -1.38; Ti 0.86 0.28 3.40"}, "at_the_top": {"neighbours": {"N": {"count": 3, "shortest_Å": 1.92, "mean_Å": 1.97}, "Ti": {"count": 6, "shortest_Å": 2.63, "mean_Å": 2.93}}, "charge_e": 0.88, "volume_Å³": 3.1, "moment_μB": 0.0, "cell's_moment_μB": 0.2, "atoms_near": "N 0.58 0.90 -1.60; N -0.64 -1.05 1.56; N 1.67 -1.09 -0.26; Ti 1.03 -2.09 1.22; N -2.72 0.35 0.00; Ti -2.11 0.18 1.77; O -1.29 -2.22 -1.08; Ti 1.48 -0.91 -2.18; Ti -0.26 2.86 -0.79; N 1.29 1.51 2.33; Ti 0.47 -0.09 3.11; Ti -0.74 1.03 -2.99; Ti -2.97 -1.36 -0.93; Ti -0.46 2.64 2.16; N -2.19 -0.24 -2.68; Ti 2.26 1.79 -1.98; O 1.70 3.09 -0.58"}, "moving_most_across_the_top": "the guest", "at_the_end": {"neighbours": {"N": {"count": 4, "shortest_Å": 1.97, "mean_Å": 2.09}, "Ti": {"count": 8, "shortest_Å": 2.66, "mean_Å": 2.96}}, "charge_e": 0.87, "volume_Å³": 3.0, "moment_μB": 0.0}, "jump_Å": 1.43, "neighbours_left_behind": 5, "other_atoms_that_moved_over_1_Å": [], "band": [[0.0, 0.0], [0.3, 0.02], [0.6, 0.05], [1.0, 0.02], [1.4, -0.02], [1.4, -0.08], [1.4, -0.18]], "moved_with_spin": false, "rise_in_the_cell's_pressure_from_start_to_top_GPa": 0.12, "estimated_change_at_a_relaxed_volume_eV": {"barrier": 0.0}}}, {"hop": 4, "cell": 3, "between_sites_of": "Ti", "barrier_eV": {"r²SCAN": 0.17, "PBEsol": 0.17, "RPBE": 0.22}, "end_over_start_eV": {"r²SCAN": -0.44, "PBEsol": -0.36, "RPBE": -0.33}, "substitution_energy_eV": {"r²SCAN": 1.22, "PBEsol": 1.61, "RPBE": 1.02}, "binding_to_the_vacancy_eV": {"r²SCAN": -0.07, "PBEsol": -0.09, "RPBE": -0.01}, "activation_over_the_host's_own_atom_eV": {"r²SCAN": -0.7, "PBEsol": -0.84, "RPBE": -0.82}, "barrier_of_the_host's_own_atom_eV": {"r²SCAN": 0.94, "PBEsol": 1.1, "RPBE": 1.04}, "vacancy's_formation_energy_with_no_guest_eV": {"r²SCAN": 1.98, "PBEsol": 2.32, "RPBE": 1.37}, "log10_of_the_hop's_rate_per_s": {"100 °C": {"r²SCAN": 10.6, "PBEsol": 10.6, "RPBE": 10.0, "spread": 0.6}, "400 °C": {"r²SCAN": 11.9, "PBEsol": 11.9, "RPBE": 11.5, "spread": 0.4}}, "in_r²SCAN": {"with_no_vacancy": {"distance_from_the_site_Å": 0.1, "neighbours": {"N": {"count": 5, "shortest_Å": 1.9, "mean_Å": 2.12}, "Ti": {"count": 9, "shortest_Å": 2.56, "mean_Å": 2.84}}, "charge_e": 0.87, "volume_Å³": 2.7, "moment_μB": 0.0, "cell's_moment_μB": 1.0}, "at_the_start": {"neighbours": {"N": {"count": 3, "shortest_Å": 1.93, "mean_Å": 1.96}, "Ti": {"count": 7, "shortest_Å": 2.61, "mean_Å": 2.84}}, "charge_e": 0.87, "volume_Å³": 2.9, "moment_μB": 0.0, "cell's_moment_μB": 0.5, "atoms_near": "N 1.83 0.12 -0.61; N 0.19 -1.72 0.92; N -1.81 0.05 -0.85; N -1.13 0.73 2.18; N 0.20 2.49 -0.66; Ti 2.03 -1.63 0.11; Ti -1.48 1.76 -1.52; N 1.39 1.71 1.73; Ti -2.03 -1.91 -0.44; Ti -0.53 2.45 1.31; Ti 2.00 2.03 -0.17; Ti -1.15 -1.29 2.43; Ti -2.76 0.62 0.98; O -2.25 2.41 0.30; O -0.96 -2.45 -2.02; N -2.75 -1.47 1.40; O -0.72 1.16 -3.21; Ti 0.59 0.87 3.41"}, "at_the_top": {"neighbours": {"N": {"count": 3, "shortest_Å": 1.94, "mean_Å": 1.96}, "Ti": {"count": 7, "shortest_Å": 2.6, "mean_Å": 2.83}}, "charge_e": 0.87, "volume_Å³": 3.0, "moment_μB": 0.0, "cell's_moment_μB": 0.6, "atoms_near": "N 1.92 0.12 -0.28; N -0.02 -1.83 0.69; N -1.84 0.01 -0.77; N 0.16 2.43 -0.57; N -1.13 0.67 2.24; Ti 1.96 -1.68 0.31; Ti -1.53 1.73 -1.44; Ti -1.89 -1.95 -0.28; Ti 1.98 2.06 -0.03; Ti -0.58 2.41 1.41; N 1.34 1.75 1.86; Ti -1.12 -1.33 2.48; Ti -2.80 0.56 1.09; O -2.29 2.34 0.40; O -0.74 1.12 -3.11; O -1.06 -2.53 -1.99; N -2.76 -1.53 1.50; Ti 2.91 0.48 2.01; Ti 2.93 -0.04 -2.05"}, "moving_most_across_the_top": "N, 2.0 Å from the guest", "at_the_end": {"neighbours": {"N": {"count": 2, "shortest_Å": 2.03, "mean_Å": 2.13}, "O": {"count": 3, "shortest_Å": 2.02, "mean_Å": 2.11}, "Ti": {"count": 6, "shortest_Å": 2.76, "mean_Å": 2.96}}, "charge_e": 0.9, "volume_Å³": 3.0, "moment_μB": 0.0, "cell's_moment_μB": 0.4}, "jump_Å": 2.06, "neighbours_left_behind": 5, "other_atoms_that_moved_over_1_Å": [], "band": [[0.0, 0.0], [0.1, 0.1], [0.3, 0.07], [0.8, -0.01], [1.3, -0.14], [1.7, -0.32], [2.0, -0.37], [2.0, -0.29], [2.1, -0.41]], "moved_with_spin": false, "rise_in_the_cell's_pressure_from_start_to_top_GPa": -0.16, "estimated_change_at_a_relaxed_volume_eV": {"barrier": 0.0}}}], "run_times": ["r²SCAN relaxations and elastic bands in our DFT code, for a hop into a vacancy, 4 runs (119 atoms): 23 to 35 s each on one H200.", "searches for lower electronic states, and single points in r²SCAN, PBEsol and RPBE, in our DFT code, 7 runs (119 to 120 atoms): 40 to 218 s each on one H200.", "a search for paths on the learned potential PET-MAD-S 1.6, 4 runs (119 atoms): 549 to 825 s each on 4 vCPUs (AMD EPYC).", "r²SCAN relaxations and elastic bands in our DFT code, for a hop into a vacancy, 4 runs (119 atoms): 24 to 34 s each on one H100.", "searches for lower electronic states, and single points in r²SCAN, PBEsol and RPBE, in our DFT code, 8 runs (119 to 120 atoms): 37 to 272 s each on one H100.", "r²SCAN relaxations in our DFT code, of a guest on the host's site, 4 runs (120 atoms): 139 to 346 s each on 8 vCPUs (AMD EPYC 9755, Intel Xeon).", "r²SCAN relaxation of an element's crystal in our DFT code, 2 runs (1 to 2 atoms): 8 to 15 s each on 8 vCPUs (AMD EPYC).", "PBEsol relaxation of an element's crystal in our DFT code, 2 runs (1 to 2 atoms): 7 to 12 s each on 8 vCPUs (AMD EPYC).", "RPBE relaxation of an element's crystal in our DFT code, 2 runs (1 to 2 atoms): 6 to 12 s each on 8 vCPUs (AMD EPYC)."]}